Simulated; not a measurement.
{"series": "Capture at the (+1/0) level of interstitials in hexagonal La₂O₃", "what_changes": "the atom that is put in", "about": "These values are gathered from the members' own records, and the series may have further members that aren't given here. A pair of members is compared in the methods that have both. The methods disagree on it if two put it in opposite orders, each by more than any stated margin, and it's otherwise too close to tell if one is within that margin. Signs are counted likewise. A percentage is null where the mean size is within the margin. Agreement between methods doesn't show that they're right.", "quantities": [{"quantity": "the level above the valence band, in eV", "methods_and_checks": ["DFT, in supercells of 120 to 224 sites, with the screened hybrid HSE06, r²SCAN with 1/ε∞ of exact exchange (DD-r²SCAN), the middle-range hybrid HISS and plain r²SCAN. Each has its own band edges and its own curves, along the line between the two charges' minima. A small v is a vacancy. HSE06's levels passed their lab check, missing 55 measured ones, mostly in Si, Ge and GaN, by 0.13 eV on average (10% of the gap), while HISS's and r²SCAN's failed it. HSE06's differences within a host missed by 0.14 eV, nearly their own mean size, its only three in oxides were about 0.4 eV too shallow, and no gate oxide or silicon nitride was checked."], "members": [{"member": "H_i", "note": "0 is never the stable charge.", "HSE06": 4.8, "DD-r²SCAN": 5.31, "HISS": 5.46, "r²SCAN": 4.03}, {"member": "O_i", "note": "+1 is never the stable charge. Its own record has further notes. It's outside the gap in r²SCAN.", "HSE06": 0.52, "DD-r²SCAN": 0.93, "HISS": 0.93, "r²SCAN": -0.03}], "agreement": {"margin": 0.03, "all methods": {"on_each_member's_sign": {"agree": 1, "disagree": 0, "too_close_to_tell": 1}, "on_each_pair's_order": {"agree": 1, "disagree": 0}}, "DD-r²SCAN against HSE06": {"on_each_member's_sign": {"agree": 2, "disagree": 0}, "on_each_pair's_order": {"agree": 1, "disagree": 0}, "mean_difference": 0.46, "mean_absolute_difference_as_percent_of_the_mean_size": 17.3, "mean_absolute_difference_in_changes_between_members_as_percent_of_their_mean_size": 2.3}, "HISS against HSE06": {"on_each_member's_sign": {"agree": 2, "disagree": 0}, "on_each_pair's_order": {"agree": 1, "disagree": 0}, "mean_difference": 0.535, "mean_absolute_difference_as_percent_of_the_mean_size": 20.1, "mean_absolute_difference_in_changes_between_members_as_percent_of_their_mean_size": 5.8}, "r²SCAN against HSE06": {"on_each_member's_sign": {"agree": 1, "disagree": 0, "too_close_to_tell": 1}, "on_each_pair's_order": {"agree": 1, "disagree": 0}, "mean_difference": -0.66, "mean_absolute_difference_as_percent_of_the_mean_size": 24.8, "mean_absolute_difference_in_changes_between_members_as_percent_of_their_mean_size": 5.1}}}, {"quantity": "the mean of the two charges' relaxation energies, in eV", "methods_and_checks": ["DFT, in supercells of 120 to 224 sites, with the screened hybrid HSE06, r²SCAN with 1/ε∞ of exact exchange (DD-r²SCAN), the middle-range hybrid HISS and plain r²SCAN. Each has its own band edges and its own curves, along the line between the two charges' minima. A small v is a vacancy. These missed their lab check: 20 in HSE06, mostly in GaN, were too large by 0.17 eV on average (53% of their mean), as an offset and not a factor, though changes within a host were good to 28%."], "members": [{"member": "H_i", "note": "0 is never the stable charge. HSE06's, DD-r²SCAN's, HISS's and r²SCAN's rest on an extended curve.", "HSE06": 0.9, "DD-r²SCAN": 0.96, "HISS": 1.02, "r²SCAN": 0.79}, {"member": "O_i", "note": "+1 is never the stable charge. Its own record has further notes. HSE06's, DD-r²SCAN's and r²SCAN's rest on an extended curve.", "HSE06": 1.14, "DD-r²SCAN": 1.24, "HISS": 1.33}]}, {"quantity": "the classical barrier to capturing an electron, in eV, where the level is in the gap and the curves give one under 2.5", "methods_and_checks": ["DFT, in supercells of 120 to 224 sites, with the screened hybrid HSE06, r²SCAN with 1/ε∞ of exact exchange (DD-r²SCAN), the middle-range hybrid HISS and plain r²SCAN. Each has its own band edges and its own curves, along the line between the two charges' minima. A small v is a vacancy. These missed their lab check: half of 16 in HSE06 were 0.12 to 2.3 eV where the measured activation energy is under 0.09, so a high one doesn't show that the real capture is slow."], "members": [{"member": "H_i", "note": "0 is never the stable charge. HSE06's, DD-r²SCAN's, HISS's and r²SCAN's rest on an extended curve.", "HSE06": 0.05, "DD-r²SCAN": 0.01, "HISS": 0.08}, {"member": "O_i", "note": "+1 is never the stable charge. Its own record has further notes. HSE06's is over 2.5. HISS's rests on an extended curve."}]}]}